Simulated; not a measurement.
{"formula": "HgCdS2", "space_group": "Pmn2_1", "property": "second-order optical susceptibility", "method": {"name": "r²SCAN perturbation theory to third order, for the electrons at low frequency with the ions held, on the structure from r²SCAN+rVV10", "program": "The DFT code, with our own scripts for the figures over directions", "known_error": "The error of these figures isn't known, since our tests against measurement counted no such run."}, "notes": ["The response has local fields but no excitons, and keeps r²SCAN's own gap, which is about 0.7 eV on its k-mesh, though a mesh can miss the band edges.", "The values leave out spin–orbit coupling.", "The remaining notes are on the crystal's structure and ground state.", "Without spin–orbit coupling, a narrow gap in r²SCAN+rVV10 of a compound of Sb, Te, Hg or Tl can be too wide as well as too narrow."], "caution": "Some of these results are doubtful; see the notes after them.", "values": {"powder_d_pm_per_V": null, "largest_d_with_pump_and_harmonic_polarised_alike_pm_per_V": null}, "structure": {"cell": {"a": 4.162, "b": 7.18, "c": 6.78}, "sites": [["Hg", "2a", 0, 0.0849, 0], ["Cd", "2a", 0, 0.4174, 0.4981], ["S", "2a", 0, 0.0846, 0.6222], ["S", "2a", 0, 0.4207, 0.1242]], "relaxed_in": "r²SCAN+rVV10", "starting_structure": "a calculated one from the Alexandria database"}, "ground_state": {"method": "r²SCAN+rVV10", "program": "dft", "energy_above_hull_meV_per_atom": 25, "magnetic_order": "none"}, "notes_on_the_results": {"notes": ["This run failed a check, so its figures are only in these notes, as calculated, and aren't given as values. In r²SCAN+rVV10 the least direct gap is only 0.62 eV, which is too small for us to rely on a response of third order.", "d = χ⁽²⁾/2 in pm/V, with x, y and z along a, b and c: d₃₃ = −44.1, d₃₁ = +20.1, d₃₂ = +17.6, and symmetry gives the rest.", "Kurtz and Perry's root mean square over orientations, as for a powder, is 22.1 pm/V. With the pump and its harmonic polarised alike, d reaches 44.1 pm/V, along c.", "The electrons' refractive index at low frequency is 2.690 for light polarised along a, 2.642 along b and 2.662 along c. Miller's ratio, the powder's d over the cube of the mean susceptibility of 6.10, is 0.097 pm/V. The run bounds its own numerical error at 0.09 pm/V in an entry of d."]}, "run_times": {"this_property": ["r²SCAN DFPT Raman tensors and χ⁽²⁾ with their ground state (8 atoms, 96 k-points, 637-point k-mesh for the density and further k-points of its own for the field's response): 4.5 min on 16 vCPUs (AMD EPYC)."]}}